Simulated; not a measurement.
{"property": "capture of carriers at a defect's level", "host": "crystalline InGaZnO₄, with Ga and Zn ordered in rows", "formula": "InGaZnO4", "space_group": "P2/m", "defect": "Al on a site of Ga next to Zn on a site of Ga", "symbol": "Al_Ga–Zn_Ga", "level": "(0/-1)", "series": ["Capture at the levels of Al_Ga–Zn_Ga in crystalline InGaZnO₄, with Ga and Zn ordered in rows", "Capture at the (0/-1) level of Al_Ga in crystalline InGaZnO₄, with Ga and Zn ordered in rows, alone and with a neighbouring defect", "Capture at the (0/-1) level of Zn_Ga in crystalline InGaZnO₄, with Ga and Zn ordered in rows, alone and with a neighbouring defect"], "method": "Every value is calculated by DFT, and not measured, in our plane-wave PAW DFT code. Each is under its method's name: the screened hybrid HSE06; DD-r²SCAN, which is r²SCAN with a share of 1/ε∞ = 0.247 of unscreened exact exchange; the middle-range hybrid HISS; or plain r²SCAN, whose gap is too narrow. The cell has 168 sites, on r²SCAN's lattice, with one mean-value k-point and smooth cutoffs centred on 510 eV (HSE06 and HISS) and 540 eV (DD-r²SCAN and r²SCAN). Each charge's start came from a search of many sites, shapes and spins in r²SCAN and HSE06, on an earlier build. HSE06 relaxed those starts. To find two states that a downhill path joins, one charge's structure is then given the other charge and relaxed. Each method relaxed both states at those spins, and followed each along the line through the minima, with closed shells kept unpolarised. Lower electronic states were searched for at both minima's structures, and not at the other points. The points take a looser SCF tolerance than the default, which moved a test's energy by under 0.2 meV. Where the carrier leaves its orbital on the defect, the difference of the two curves is extended as a straight line. Levels have Kumagai and Oba's correction (Phys. Rev. B 89, 195205), and count from that method's own band edges. The ions beyond the cell are added, as a second vibration that a point charge displaces, to the relaxation energies, Huang–Rhys factors, light, barriers and cross-sections. Cross-sections follow Alkauskas, Yan and Van de Walle (Phys. Rev. B 90, 075202), on each method's anharmonic curves. All take HSE06's electron–phonon coupling with the bands within 26 meV of the edge, uncorrected for the cell's charge, and a point charge's Sommerfeld factor at HSE06's harmonic mean mass. That analysis is by our own code. There is no spin–orbit coupling, dispersion term, vibrational entropy or narrowing of the gap by vibrations.", "lab_check": {"result": "This kind missed most of the marks that were set before it was compared with measurements. Only its levels passed. The figures are HSE06's, mostly for Si, Ge and GaN, and no gate oxide or silicon nitride was checked.", "levels": "Passed in HSE06 and DD-r²SCAN, and missed in the other two. 55 of 57 were found, and missed by 0.13 eV on average (10% of the gap), and by up to 0.67. DD-r²SCAN's missed by 0.13, HISS's by 0.18 and r²SCAN's by 0.28. Differences within a host missed by 0.14 eV, which is 90% of their mean size, though those over 0.2 eV had the right sign in 93% of pairs. The only three in oxides (Ga₂O₃ and ZnO) were all about 0.4 eV too shallow (34 to 71% of their depth). HSE06's gaps of GaN and AlN are 8% too narrow, and the other hybrids' 5 to 16% too wide. Oxides' gaps may be further off.", "relaxation_energies": "Missed. 20 were too large by 0.17 eV on average (53% of the measured mean), as an offset and not a factor, and the other hybrids' were larger still. In GaN about 0.07 eV of that comes from how the measured ones are defined. Changes within a host were good to 28%, and those over 0.1 eV had the right sign in 96% of pairs. Ten phonon energies were 37% too low, largely as they leave out the ions beyond the cell.", "light": "Missed. All 16 energies were too low, by 0.45 eV on average (17%; DD-r²SCAN's missed by 12% and HISS's by 11%) and by up to 1.3 in ZnO, though changes over 0.2 eV within a host all had the right sign. Ten widths in GaN were within 11% on average, but their order was unreliable.", "cross_sections": "Missed badly. 30 of 44 got a value. The 16 that release under three times their relaxation energy were off by a median factor of 10, and by up to 10⁵. The other 14 were off by a median factor of about 6,000, and by up to 10¹⁰ or more, nearly all too low, as were all 7 at attractive centres.", "barriers": "Missed. The cross-sections' own had a value for only 11, which missed by 0.02 eV on average, or as much as their size. Of the 16 classical barriers on the curves, 8 were under 0.1 eV, and the rest were 0.12 to 2.3 eV. So a high barrier or a small cross-section here doesn't show that the real capture is slow."}, "known_error": "A random sample, of 69 levels of 25 defects, was repeated in HSE06 in a cell about twice as large, at one k-point. In gaps over 2 eV the levels moved by 0.3% of the gap on average, the relaxation energies by 1.5% of their mean and the barriers by 5% of theirs. In narrower gaps those were 1.3%, 7% and 27%, the last mostly in a few cases. Cross-sections typically moved under twofold, but at worst by over 10⁵ (in Ge). By the later, fuller set of those repeats, about one in nine distances between the minima, and one in seven Huang–Rhys factors, moved by 10% or more. Searching 26 crossings in all coordinates changed their barriers by about 20% of their mean, and lowered 5 by over 0.1 eV. In a small cell, VASP's HSE06 repeated 172 sums of the two relaxation energies to 0.3% of their mean in the wider gaps, and to 0.5% in the narrower. In one more it ended in another electronic state, and was 55% higher. A barrier that rests on an extended curve is rough. Searching 61 defects again, with three times the random moves, found a lower state at 7 of their 183 stable charges (4%).", "definitions": "Q is the mass-weighted distance along the straight line from the higher charge's minimum (x = 0) to the lower's (x = 1). A charge's relaxation energy is its energy at the other's structure above its own minimum. Its phonon energy is from the cell's curvature along Q about that minimum, and its Huang–Rhys factor counts the phonons in its relaxation. A barrier on the curves is the least classical energy at which the two states meet, with the carrier at its band's edge. Tunnelling or a crossing off the line can make a real activation energy far lower, and a repulsive centre's field adds to it. Marcus's is (released − λ)²/4λ, for the mean relaxation energy λ, where the two are within twofold. A capture is inverted if it releases more than the final charge's relaxation energy. Light's energies are vertical ones, between the level and that band's edge. They're given where they lie in the gap and both charges keep the carrier on the defect, and don't show that it glows. A width is at half height, for a Gaussian. It takes one vibration along the line for all those in the cell, and so is narrower than they would give wherever soft and stiff ones both take part. A cross-section is for direct capture by many phonons alone, into one final structure, and is the coefficient over √(3kT/m), with the density-of-states mass. It leaves out capture through excited or hydrogen-like states, other vibrations, Auger capture and light, so a real one can be far larger. The carrier is taken to be in its band, though many oxides trap holes by themselves. A host's atom between the sites, with an empty site beside it, has sometimes just swung aside by about 1 Å, with its bonds whole. A small v is a vacancy.", "notes_with_values_in_HSE06_unless_they_name_another_method": ["Some of these results are doubtful; see the notes after them."], "band_gap_eV": {"HSE06": 3.02, "DD-r²SCAN": 4.08, "HISS": 4.04, "r²SCAN": 1.79}, "level_above_valence_band_eV": {"HSE06": 0.72, "DD-r²SCAN": 1.34, "HISS": 1.22, "r²SCAN": 0.21}, "distance_between_the_minima_u½Å": {"HSE06": 2.54, "DD-r²SCAN": 2.78, "HISS": 2.83, "r²SCAN": 1.29}, "longest_move_of_an_atom_Å": {"HSE06": 0.13, "DD-r²SCAN": 0.15, "HISS": 0.14, "r²SCAN": 0.13}, "part_of_each_relaxation_energy_from_ions_beyond_the_cell_eV": 0.26, "states": [{"charge": 0, "net_spin_μB": 1, "structure_in_HSE06": "One Zn lies on a 5-fold site of Ga, with 4 O at 1.94 to 1.98 Å. One Al lies on a 5-fold site of Ga, with 5 O at 1.82 to 1.93 Å. Those two atoms are 3.29 Å apart.", "relaxation_is_a_rough_one_from_an_extended_curve_in": "r²SCAN", "relaxation_energy_eV": {"HSE06": 0.71, "DD-r²SCAN": 0.96, "HISS": 1.1, "r²SCAN": 0.38}, "phonon_energy_meV": {"HSE06": 28, "DD-r²SCAN": 29, "HISS": 31, "r²SCAN": 27}, "Huang_Rhys_factor": {"HSE06": 20.0, "DD-r²SCAN": 27.0, "HISS": 31.0, "r²SCAN": 8.3}}, {"charge": -1, "net_spin_μB": 0, "structure_in_HSE06": "One Zn lies on a 5-fold site of Ga, with 5 O at 1.98 to 2.36 Å. One Al lies on a 5-fold site of Ga, with 5 O at 1.78 to 1.96 Å. Those two atoms are 3.07 Å apart.", "relaxation_energy_eV": {"HSE06": 1.11, "DD-r²SCAN": 1.26, "HISS": 1.34, "r²SCAN": 0.45}, "phonon_energy_meV": {"HSE06": 34, "DD-r²SCAN": 34, "HISS": 35, "r²SCAN": 31}, "Huang_Rhys_factor": {"HSE06": 28.0, "DD-r²SCAN": 33.0, "HISS": 34.0, "r²SCAN": 10.0}}], "electron_capture": {"reaction": "Al_Ga–Zn_Ga(0) + e⁻ → Al_Ga–Zn_Ga(-1)", "centre": "neutral", "energy_released_eV": {"HSE06": 2.3, "DD-r²SCAN": 2.74, "HISS": 2.83, "r²SCAN": 1.58}, "Marcus's_barrier_eV": {"HSE06": 0.54, "DD-r²SCAN": 0.6, "HISS": 0.53, "r²SCAN": 0.81}, "emitted_light_eV": {"HSE06": 1.2, "DD-r²SCAN": 1.48, "HISS": 1.49, "r²SCAN": 1.13}, "its_width_at_0_K_eV": {"HSE06": 0.52, "DD-r²SCAN": 0.54, "HISS": 0.55, "r²SCAN": 0.38}, "absorbed_light_that_frees_the_carrier_eV": {"HSE06": 3.01, "DD-r²SCAN": 3.7, "HISS": 3.92}, "doubts_on_the_cross_section": "With the coupling at Al_Ga–Zn_Ga(0) instead, HSE06 gives 4.8e-21 cm².", "direct_multiphonon_cross_section_at_300_K_cm²": {"HSE06": 9.9e-20, "DD-r²SCAN": 4e-21, "HISS": 5.7e-21, "r²SCAN": 5.5e-22}, "its_range_among_the_hybrids_in_decades": 1.4, "in_HSE06": {"coupling_eV_per_u½Å": 0.0041, "coupling_taken_at": "Al_Ga–Zn_Ga(-1)", "Sommerfeld_factor_at_300_K": 1.0, "coefficient_at_300_K_cm³_per_s": 2.3e-12, "cross_section_cm²": {"150 K": 1.3e-20, "450 K": 4.6e-19}, "its_activation_energy_near_300_K_eV": 0.1}}, "hole_capture": {"reaction": "Al_Ga–Zn_Ga(-1) + h⁺ → Al_Ga–Zn_Ga(0)", "centre": "attractive", "energy_released_eV": {"HSE06": 0.72, "DD-r²SCAN": 1.34, "HISS": 1.22, "r²SCAN": 0.21}, "barrier_rests_on_an_extended_curve_in": "DD-r²SCAN, HISS and r²SCAN", "barrier_on_the_curves_eV": {"HSE06": 0.0, "DD-r²SCAN": 0.03, "HISS": 0.01, "r²SCAN": 0.02}, "Marcus's_barrier_eV": {"HSE06": 0.01, "DD-r²SCAN": 0.01, "HISS": 0.0, "r²SCAN": 0.03}, "emitted_light_eV": {"DD-r²SCAN": 0.38, "HISS": 0.12}, "absorbed_light_that_frees_the_carrier_eV": {"HSE06": 1.82, "DD-r²SCAN": 2.6, "HISS": 2.56, "r²SCAN": 0.66}, "doubts_on_the_cross_section": "The coupling along the line is very weak, as it is where symmetry forbids it, so other vibrations, or a band just past the edge, may carry the capture. An attractive centre often captures much faster through its hydrogen-like states.", "direct_multiphonon_cross_section_at_300_K_cm²": {"HSE06": 1.8e-15, "DD-r²SCAN": 7e-16, "HISS": 1.5e-15, "r²SCAN": 2.2e-16}, "its_range_among_the_hybrids_in_decades": 0.4, "in_HSE06": {"coupling_eV_per_u½Å": 0.0017, "coupling_taken_at": "Al_Ga–Zn_Ga(0)", "Sommerfeld_factor_at_300_K": 18.0, "coefficient_at_300_K_cm³_per_s": 1.5e-08, "cross_section_cm²": {"150 K": 3.9e-15, "450 K": 1.1e-15}, "its_activation_energy_near_300_K_eV": -0.03}}, "agreement_between_methods": {"the_level_lies": {"in the gap's lower half": "HSE06, DD-r²SCAN, HISS and r²SCAN"}, "the_lower_barrier_on_the_curves_is": {"the hole's": "HSE06, DD-r²SCAN, HISS and r²SCAN"}, "the_electron's_capture_is": {"inverted": "HSE06, DD-r²SCAN, HISS and r²SCAN"}, "the_hole's_capture_is": {"inverted": "HSE06, DD-r²SCAN and HISS", "not inverted": "r²SCAN"}, "range_of_λ_among_the_hybrids_as_percent_of_its_mean": 29}, "atoms_in_HSE06": {"orbital_that_takes_the_carrier": "By Löwdin's projections at x = 0.5 and one k-point, which can make like atoms differ, it has 59% on O3 (mostly p) and 11% on O5 (mostly p), and 2% on the half of the atoms that is furthest from the defect.", "bonds_and_near_distances_that_change_most_Å_from_0_to_-1": ["Zn3–O3 2.096 → 1.960", "O3–Zn2 2.095 → 1.960", "O6–Zn1 1.940 → 2.020", "O3–Al1 1.843 → 1.783", "O10–In1 2.228 → 2.287", "O4–Al1 1.882 → 1.938"], "columns": "atom | place at x = 0, in Å from the defect's middle | move to x = 1, in Å | moments at x = 0 and 1, in μB | Bader charges likewise", "nearest_atoms": ["Zn1 | 0.88 0.51 -1.29 | -0.03 -0.02 0.13 | 0.01 0.00 | 1.34 1.35", "Al1 | -0.88 -0.51 1.29 | 0.10 0.06 -0.04 | 0.01 0.00 | 2.57 2.57", "O1 | -2.38 0.51 1.17 | 0.03 0.02 0.01 | 0.00 0.00 | -1.48 -1.47", "O2 | -0.75 -2.32 1.17 | 0.03 0.02 0.01 | 0.00 0.00 | -1.48 -1.47", "O3 | 0.72 0.42 1.24 | 0.05 0.03 -0.05 | 0.72 0.00 | -0.97 -1.49", "O4 | -0.79 -0.46 3.17 | -0.03 -0.02 0.02 | 0.05 0.00 | -1.42 -1.42", "O5 | -0.74 -0.43 -0.63 | -0.08 -0.04 -0.06 | 0.10 0.00 | -1.36 -1.41", "O6 | 0.86 0.50 -3.23 | 0.00 0.00 0.05 | 0.00 0.00 | -1.31 -1.31", "O7 | 2.52 -0.51 -0.82 | 0.03 -0.02 -0.06 | 0.01 0.00 | -1.32 -1.33", "O8 | 0.82 2.43 -0.81 | -0.01 0.03 -0.06 | 0.01 0.00 | -1.32 -1.33", "Zn2 | 2.60 -0.49 1.34 | -0.09 0.05 -0.01 | 0.01 0.00 | 1.37 1.36", "Zn3 | 0.88 2.50 1.34 | 0.00 -0.11 -0.01 | 0.01 0.00 | 1.37 1.36", "In1 | 0.89 0.51 4.35 | -0.01 -0.01 -0.10 | 0.00 0.00 | 1.97 1.97", "O9 | 2.56 -0.42 3.33 | 0.03 -0.02 0.02 | 0.02 0.00 | -1.30 -1.30", "O10 | 2.55 1.47 5.48 | -0.01 0.00 0.00 | 0.00 0.00 | -1.33 -1.34"]}, "curves_in_HSE06": {"columns": "x | Q in u½Å | the cell's energy in eV above its own minimum, of Al_Ga–Zn_Ga(0) | of Al_Ga–Zn_Ga(-1). Brackets mark a point that the curve leaves out, as one charge's electrons are changing their state there or before it, and a dash one that wasn't obtained.", "points": ["-2.01 | -5.10 | 2.595 | (6.369)", "-1.47 | -3.74 | 1.398 | 4.582", "-0.97 | -2.46 | 0.604 | 3.043", "-0.49 | -1.24 | 0.151 | 1.803", "0.00 | 0.00 | 0.000 | 0.845", "0.25 | 0.63 | 0.037 | 0.484", "0.50 | 1.27 | 0.142 | 0.219", "0.75 | 1.90 | 0.293 | 0.056", "1.00 | 2.54 | 0.446 | 0.000", "1.40 | 3.55 | (0.694) | 0.149", "1.80 | 4.56 | – | 0.612", "2.19 | 5.56 | – | 1.413", "2.59 | 6.58 | – | 2.616"]}, "host_crystal": {"primitive_cell_Å": ["6.6346 0.0248 0.0275", "-1.6479 2.8543 0.0000", "1.6985 0.9806 8.6074"], "supercell_matrix": [[-2, -3, 1], [0, 3, -1], [-1, -3, -1]], "nearest_image_Å": 13.2, "means_over_directions_in_r²SCAN": {"optical_permittivity": 4.05, "static_permittivity": 11.9, "mean_longitudinal_optical_phonon_meV": 70}, "masses_of_one_band_and_valley_in_HSE06": {"electron": {"density_of_states": 0.25, "harmonic_mean": 0.25}, "hole": {"density_of_states": 2.1, "harmonic_mean": 1.7}}}, "notes_on_the_results": {"notes_with_values_in_HSE06_unless_they_name_another_method": ["In DD-r²SCAN the carrier changes its orbital on the defect between the minima. The curves keep to one orbital, so barriers beyond that change are less sure."]}, "run_times": ["HSE06 relaxation and search for lower electronic states in our DFT code, 3 runs (168 atoms): 27 to 32 s each on one H100.", "HSE06 in our DFT code: both charges' relaxations, the points of both curves, and the searches for lower electronic states (168 atoms): 238 s on one H100.", "HSE06 relaxation of the perfect supercell, and band edges in the primitive cell, in our DFT code (168 atoms): 20 s on one H200.", "HSE06 electron–phonon couplings with the band edges in our DFT code (168 atoms): 165 s on one H100.", "DD-r²SCAN in our DFT code: both charges' relaxations, the points of both curves, and the searches for lower electronic states (168 atoms): 282 s on one H100.", "DD-r²SCAN relaxation of the perfect supercell, and band edges in the primitive cell, in our DFT code (168 atoms): 27 s on one H200.", "HISS in our DFT code: both charges' relaxations, the points of both curves, and the searches for lower electronic states (168 atoms): 345 s on one H100.", "HISS relaxation of the perfect supercell, and band edges in the primitive cell, in our DFT code (168 atoms): 41 s on one H200.", "r²SCAN in our DFT code: both charges' relaxations, the points of both curves, and the searches for lower electronic states (168 atoms): 1,215 s on 32 vCPUs (AMD EPYC 9755).", "r²SCAN relaxation of the perfect supercell, and band edges in the primitive cell, in our DFT code (168 atoms): 18 s on 32 vCPUs (AMD EPYC)."]}